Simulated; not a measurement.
{"material": "NiAl(110) on Al₂O₃(11−20) (corundum structure)", "family": "metal films on oxides and halides", "design": {"metal": "NiAl(110)", "substrate": "Al2O3(11-20)"}, "interface": "NiAl(110) on Al₂O₃(11−20) (corundum structure)", "metal_structure": "caesium chloride", "model": "A clean film on a clean face, at 0 K. It is strained to a common cell with at least six of its atoms to a layer, and never to a smaller one or a multiple of that, even where the two lattices match, so it usually meets the face at many different sites. The work of adhesion is the work to part them, or twice the metal's surface energy if that is less. The contact angle follows from it by the Young–Dupré equation.", "method": "r²SCAN+rVV10 with PAW at 450 eV, in the DFT code. The learned potential PET-MAD searched for the face's reconstruction and the film's placing, and DFT relaxed the lowest that it found, with the ceramic's lower half held and the film's outer layers rigid. There is no dipole correction. Each material's crystal and surface energy, and an insulator's band edges, were calculated once beforehand, and aren't among this design's timed runs.", "check_against_measurements": {"summary": "The work of adhesion was compared with published wetting, mostly read at second hand (Harding 1970, Ogino 1973, Li 1992, Gladkikh 2015, and others). Nearly all is of liquid drops, whose works were divided by 0.78, the median ratio of the liquids' measured tensions to the calculated surface energies. On 46 pairs, changes were 0.73 J/m² off, against 0.84 for predicting none, but changes of substrate alone were no better than predicting none, and Fe, Co and Ni on silica came out about 1 J/m² too low. So the least change is supported only for a change of metal. A single contact angle, fitted to all pairs, does better, at 0.60. Pairs that reacted in the laboratory were left out, though some are allowed here, such as Ti on MgO. The angle was not scored, and the height and the barrier are unchecked. Three pairs that were found later, on Y₂O₃ and BaTiO₃, were missed by 0.4 to 0.6 J/m², and leave those figures nearly as they are. Only 16 of the listed crystals were compared, so the rest are unchecked, as are films of Sb, Bi and compounds.", "properties": {"work of adhesion": {"bar": "missed, with an error in a change of 0.73 J/m² where at most 0.45 was allowed, and 73% of signs right where 80% were needed", "least_change_taken_as_resolved": "0.8 J/m²"}}, "failed": {"a work of adhesion's change between two substrates": "an error in a change of 0.68 J/m², against a bar of 0.45 and 0.60 for predicting no change"}}, "warnings": ["The film is perfectly ordered, and none of its elements is let gather at a face. Its contact angle is only formal."], "work_of_adhesion_J_per_m2": 1.42, "work_to_part_J_per_m2": 1.42, "work_to_part_before_sides_relax_J_per_m2": 2.25, "work_to_part_by_PET_MAD_J_per_m2": 0.99, "given_back_as_sides_relax_J_per_m2": {"film": 0.18, "ceramic": 0.65}, "contact_angle_degrees": 107, "metal_surface_energy_J_per_m2": 2.0, "ceramic_surface_energy_mean_of_both_faces_J_per_m2": 2.51, "first_layer_above_highest_ceramic_atom_angstrom": 1.8, "first_layer_to_nearest_ceramic_atom": {"Al–O": {"least_angstrom": 1.86, "mean_angstrom": 2.24, "film_atoms": 3, "film_atoms_near_the_least": 2, "near_means_within_angstrom": 0.35}, "Al–Al": {"least_angstrom": 2.82, "mean_angstrom": 2.9, "film_atoms": 3, "film_atoms_near_the_least": 3, "near_means_within_angstrom": 0.35}, "Ni–O": {"least_angstrom": 2.11, "mean_angstrom": 2.64, "film_atoms": 3, "film_atoms_near_the_least": 1, "near_means_within_angstrom": 0.35}, "Ni–Al": {"least_angstrom": 2.58, "mean_angstrom": 2.87, "film_atoms": 3, "film_atoms_near_the_least": 2, "near_means_within_angstrom": 0.35}}, "in_the_top_angstrom_of_a_cell_of_the_bare_face": "3 O and 4 Al", "area_angstrom2": 35.6, "film_principal_strains": [0.07, -0.0398], "angle_as_laid_between_film_shortest_in_plane_bond_and_face_shortest_repeat_degrees": 0.0, "k_mesh": [5, 4, 1], "electron_barrier_with_HSE06_edges_eV": 3.33, "ceramic_HSE06_gap_on_its_mesh_eV": 8.16, "barrier_range_over_the_middle_atoms_eV": 0.29, "barrier_definition": "The bulk's HSE06 conduction edge, lined up on the electrostatic potential at the slab's middle atoms, less the slab's r²SCAN+rVV10 Fermi level. The range is the span of those atoms' line-ups. That span is between single sites of a thin, relaxed slab, and isn't the mean's error. In 173 test designs the innermost atoms alone moved the mean by at most about 0.25 eV.", "bulk_HSE06_and_r2SCAN_edges_seconds_on_16_CPUs": 27, "crystals": ["NiAl is indexed in Pm-3m, with a = 2.857 Å, as DFT relaxed it. It started from the Crystallography Open Database's entry 9008802, which PET-MAD relaxed first."], "structure_relaxed_by_PET_MAD": {"cell_angstrom": [[0.521, 5.094, 0.0], [-6.986, 0.0, 0.0], [0.0, 0.0, 27.716]], "elements": ["O", "O", "O", "Al", "Al", "Al", "Al", "O", "O", "O", "O", "O", "O", "Al", "Al", "Al", "Al", "O", "O", "O", "O", "O", "O", "Al", "Al", "Al", "Al", "O", "O", "O", "O", "O", "O", "Al", "Al", "Al", "Al", "O", "O", "O", "Al", "Al", "Al", "Ni", "Ni", "Ni", "Al", "Al", "Al", "Ni", "Ni", "Ni", "Al", "Al", "Al", "Ni", "Ni", "Ni", "Al", "Al", "Al", "Ni", "Ni", "Ni"], "positions_angstrom": [[-1.228, 5.091, 5.5], [-4.003, 1.808, 5.752], [-5.955, 3.285, 5.753], [-2.392, 1.327, 6.387], [-0.582, 3.762, 6.388], [-4.218, 3.486, 6.476], [-5.741, 1.606, 6.475], [-0.517, 1.777, 7.044], [-2.457, 3.316, 7.046], [-4.719, 5.094, 7.277], [-4.98, 2.546, 7.971], [-0.229, 4.333, 8.097], [-2.744, 0.761, 8.097], [-5.553, 4.073, 8.82], [-4.406, 1.021, 8.821], [-0.939, 1.064, 8.76], [-2.034, 4.03, 8.76], [-6.23, 0.78, 9.521], [-3.728, 4.314, 9.521], [-1.486, 2.547, 9.713], [-1.754, -0.004, 10.291], [-3.989, 1.762, 10.489], [-5.965, 3.32, 10.482], [-2.319, 1.486, 11.201], [-0.671, 3.584, 11.174], [-4.155, 3.589, 11.164], [-5.771, 1.49, 11.193], [-0.49, 1.775, 11.875], [-2.478, 3.311, 11.916], [-4.728, 5.07, 12.052], [-4.967, 2.568, 12.726], [-0.268, 4.299, 12.917], [-2.712, 0.784, 12.959], [-5.468, 4.161, 13.504], [-4.426, 1.222, 13.879], [-0.894, 1.102, 13.488], [-2.058, 4.0, 13.565], [-6.277, 0.752, 14.214], [-3.705, 4.42, 14.297], [-1.507, 2.502, 14.471], [-6.232, 3.101, 16.296], [-3.724, 4.636, 16.162], [-8.325, 6.735, 16.093], [-6.034, 5.621, 16.289], [-4.194, 2.012, 16.33], [-8.29, 4.266, 16.34], [-7.212, 4.864, 18.268], [-4.8, 6.448, 18.257], [-9.748, 3.117, 18.168], [-4.983, 3.932, 18.23], [-9.502, 5.666, 18.219], [-7.541, 2.288, 18.185], [-6.262, 3.113, 20.196], [-3.76, 4.811, 20.196], [-8.244, 6.509, 20.196], [-6.002, 5.66, 20.196], [-4.021, 2.264, 20.196], [-8.504, 3.962, 20.196], [-7.253, 4.811, 22.216], [-4.751, 6.509, 22.216], [-9.756, 3.113, 22.216], [-5.012, 3.962, 22.216], [-9.495, 5.66, 22.216], [-7.514, 2.264, 22.216]]}, "structure_relaxed_by_DFT": {"cell_angstrom": [[0.521, 5.094, 0.0], [-6.986, 0.0, 0.0], [0.0, 0.0, 27.716]], "elements": ["O", "O", "O", "Al", "Al", "Al", "Al", "O", "O", "O", "O", "O", "O", "Al", "Al", "Al", "Al", "O", "O", "O", "O", "O", "O", "Al", "Al", "Al", "Al", "O", "O", "O", "O", "O", "O", "Al", "Al", "Al", "Al", "O", "O", "O", "Al", "Al", "Al", "Ni", "Ni", "Ni", "Al", "Al", "Al", "Ni", "Ni", "Ni", "Al", "Al", "Al", "Ni", "Ni", "Ni", "Al", "Al", "Al", "Ni", "Ni", "Ni"], "positions_angstrom": [[-1.228, 5.091, 5.5], [-4.003, 1.808, 5.752], [-5.955, 3.285, 5.753], [-2.392, 1.327, 6.387], [-0.582, 3.762, 6.388], [-4.218, 3.486, 6.476], [-5.741, 1.606, 6.475], [-0.517, 1.777, 7.044], [-2.457, 3.316, 7.046], [-4.719, 5.094, 7.277], [-4.98, 2.546, 7.971], [-0.229, 4.333, 8.097], [-2.744, 0.761, 8.097], [-5.553, 4.073, 8.82], [-4.406, 1.021, 8.821], [-0.939, 1.064, 8.76], [-2.034, 4.03, 8.76], [-6.23, 0.78, 9.521], [-3.728, 4.314, 9.521], [-1.486, 2.547, 9.713], [-1.752, -0.008, 10.278], [-3.983, 1.76, 10.474], [-5.968, 3.312, 10.467], [-2.316, 1.476, 11.206], [-0.67, 3.578, 11.178], [-4.15, 3.579, 11.16], [-5.769, 1.49, 11.197], [-0.487, 1.768, 11.871], [-2.477, 3.304, 11.904], [-4.725, 5.064, 12.023], [-4.958, 2.571, 12.699], [-0.261, 4.291, 12.898], [-2.712, 0.767, 12.925], [-5.449, 4.173, 13.475], [-4.422, 1.241, 13.88], [-0.898, 1.079, 13.49], [-2.062, 3.995, 13.552], [-6.262, 0.75, 14.186], [-3.701, 4.436, 14.294], [-1.532, 2.484, 14.44], [-6.247, 3.148, 16.266], [-3.732, 4.679, 16.15], [-8.341, 6.749, 16.073], [-6.046, 5.65, 16.268], [-4.21, 2.064, 16.32], [-8.315, 4.287, 16.358], [-7.215, 4.921, 18.244], [-4.81, 6.475, 18.227], [-9.76, 3.149, 18.126], [-5.002, 3.959, 18.203], [-9.511, 5.702, 18.193], [-7.542, 2.342, 18.142], [-6.269, 3.147, 20.153], [-3.767, 4.845, 20.153], [-8.25, 6.543, 20.153], [-6.009, 5.694, 20.153], [-4.027, 2.298, 20.153], [-8.511, 3.996, 20.153], [-7.26, 4.845, 22.173], [-4.758, 6.543, 22.173], [-9.762, 3.147, 22.173], [-5.018, 3.996, 22.173], [-9.502, 5.694, 22.173], [-7.52, 2.298, 22.173]]}, "run_times": ["search of a film's placings with PET-MAD (64 atoms): 52 s on 16 vCPUs (AMD EPYC).", "r²SCAN+rVV10 relaxation of a slab, 5 runs (24 to 64 atoms): 52 to 200 s each on 16 vCPUs (AMD EPYC, Intel Xeon).", "r²SCAN+rVV10 levels of a slab (64 atoms): 37 s on 16 vCPUs (AMD EPYC)."]}